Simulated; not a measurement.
{"formula": "Ce3Ni2B2N3", "space_group": "I4/mmm", "property": "orbital make-up of the electronic states", "method": {"name": "r²SCAN, with Löwdin's projections of the states", "program": "our DFT code", "known_error": "In our tests on 61 crystals, our DFT code and VASP agreed within 0.05 eV on a centre and 1 point on a share nine times in ten, but another choice of orbitals often changes a share by 10 to 60% of itself, and typically moves a centre by 0.1 eV, or by 0.3 for an early metal's d and 0.7 for a metal's p."}, "notes": ["Our DFT code projects the states on free atoms' orbitals, made orthogonal by Löwdin's method, and our own script averages over energy, so counts and shares are approximate.", "A shell's centre is the mean energy of the middle 80% of its filled states, over all its element's atoms, and its marks are the means around their 10% and 90% points. Its count includes its share of the bonds, so a formally empty shell has one too.", "What a shell has below the lowest energy that is counted, as in the 2s bands of N, O and F, is left out, so its count can be short.", "Energies are from the Fermi level, and states are counted down to −12 eV. A shell may have gaps between its marks, so its centre is a mean and needn't be a level. Weight in a distant band can pull a mark far out, and the centre too.", "Densities of states are of both spins, and are converged to about 5%, except beside narrow peaks and in dips. Those at the Fermi level are averaged over about 0.1 eV, so beside a steep edge they take in its tail.", "The rest of the states lies in shells that aren't named, such as most elements' outer s, or in no orbital, as between the atoms. Most metals' empty p shells aren't projected on, so their neighbours' counts and shares take in part of that weight.", "The d shell of Ce is wide enough to take in part of the neighbours' states, so its weight in the filled states and at the Fermi level can be too high.", "These states are calculated without spin–orbit coupling, which would split Ce 4f.", "The remaining notes are on the crystal's structure and ground state.", "r²SCAN leaves the 4f electron of trivalent Ce at the Fermi level, which can make an insulator a metal. A partly filled 4f shell has several states in r²SCAN, and a calculation can end in one that is up to 0.1 eV per atom above the lowest.", "r²SCAN can give a metal moments that are too large, or that the real one lacks, and can choose the wrong order."], "caution": "The crystal's structure or ground state is in some doubt; see the notes after the results.", "structure": {"cell": {"a": 3.577, "c": 20.243}, "sites": [["Ce", "2a", 0, 0, 0], ["Ce", "4e", 0, 0, 0.3724], ["Ni", "4d", 0, 0.5, 0.25], ["B", "4e", 0, 0, 0.1923], ["N", "2b", 0, 0, 0.5], ["N", "4e", 0, 0, 0.1198]], "relaxed_in": "r²SCAN", "starting_structure": "a calculated one from the Materials Project"}, "values": {"filled_shells": {"Ce 5d": {"electrons_per_atom": 1.8, "centre_eV": -3.16, "lower_mark_eV": -6.4, "upper_mark_eV": -0.5}, "Ce 4f": {"electrons_per_atom": 1.0, "centre_eV": -1.0, "lower_mark_eV": -3.7, "upper_mark_eV": -0.1}, "Ni 3d": {"electrons_per_atom": 8.7, "centre_eV": -2.48, "lower_mark_eV": -4.3, "upper_mark_eV": -1.3}, "B 2p": {"electrons_per_atom": 2.2, "centre_eV": -4.24, "lower_mark_eV": -6.5, "upper_mark_eV": -1.0}, "N 2p": {"electrons_per_atom": 3.8, "centre_eV": -3.87, "lower_mark_eV": -6.3, "upper_mark_eV": -2.2}}, "states_at_the_fermi_level_per_eV_per_atom": 0.61, "mean_states_per_eV_per_atom_in_ranges_from_the_fermi_level": {"−1.5 to 0 eV": 0.44, "−0.3 to 0 eV": 0.62, "0 to 0.3 eV": 0.96, "0 to 1.5 eV": 2.46}, "shares_at_the_fermi_level_percent": {"Ce 4f": 48, "Ni 3d": 21, "Ce 5d": 19, "B 2p": 7, "N 2p": 2, "the rest": 4}, "states_at_the_fermi_level_per_eV_per_atom_of_its_element": {"Ce 5d": 0.39, "Ce 4f": 0.97, "Ni 3d": 0.63, "B 2p": 0.2, "N 2p": 0.045}}, "ground_state": {"method": "r²SCAN", "program": "our DFT code", "energy_above_hull_meV_per_atom": 0, "magnetic_order": "ferromagnetic", "kind_of_order_is_decided_in_this_method": false}, "notes_on_the_results": {"notes": ["Within 1.5 eV of the Fermi level the density of states, per eV and atom and averaged over about 0.1 eV, is highest (3.99) at +0.75 eV. It stays above half of that from +0.43 to +1.38 eV. Within 1.5 eV of the Fermi level it is lowest (0.25) at −1.15 eV.", "The remaining notes are on the crystal's structure and ground state.", "The magnetic order is undecided, since the lowest states are too close to rank with confidence."]}, "run_times": {"this_property": ["Our DFT code, r²SCAN single point with density of states, 2 runs (10 atoms, 19×19×19 k-mesh for the density of states, spin-polarised): 1.9 min (10×10×10 k-mesh) and 3.9 min (15×15×15 k-mesh) on 16 vCPUs (AMD EPYC)."]}}